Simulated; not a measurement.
{"formula": "V3Te4", "space_group": "C2/m", "property": "shifts of the vibrations at Γ with pressure", "method": {"name": "harmonic modes at Γ, from force constants by displacements in r²SCAN, in cells with 2% less and more volume, with the shape and atoms relaxed, in the same magnetic order", "program": "The DFT code, with our own scripts for the modes and their slopes", "known_error": "In our only test on a metal, Sb, the slope was nearly twice the measured one, while in 14 insulators without moments, half of 62 measured slopes, all under 10 cm⁻¹ per GPa, were met within 0.4."}, "notes": ["A Grüneisen parameter is −d ln ν/d ln V, and a slope is that times the frequency over the bulk modulus, both at zero pressure and 0 K.", "A line whose frequency is imaginary or zero is given no shift.", "In our tests, two codes' Grüneisen parameters differed by up to 0.15 for lines above 170 cm⁻¹, and mostly by up to 0.4 for those from 90 to 150, and none under 90 was compared. For a line near 90 cm⁻¹ that pressure softens fast, they were −5.9 and −4.4.", "The cell's angles change too, so the axes' changes needn't add up to the volume's.", "A negative frequency is an imaginary one.", "The k-points can move a metal's low modes far: in our tests a denser mesh raised one by half in one metal, and made a large imaginary one real in another.", "Wavevectors q are in the reciprocal axes of the conventional cell.", "The values leave out spin–orbit coupling.", "The remaining notes are on the crystal's structure and ground state.", "r²SCAN can give a metal moments that are too large, or that the real one lacks, and can choose the wrong order.", "r²SCAN's large moments on V made several metals' volumes over 5% too large in our tests."], "caution": "Some of these results are doubtful; see the notes after them.", "values": {"highest_mode_slope_cm-1_per_GPa": null, "highest_mode_gruneisen_parameter": null, "least_gruneisen_parameter_of_modes_from_50_cm-1": null, "modes": [{"frequency_cm-1": -46, "symmetry": "Bg", "allowed_in": "Raman", "gruneisen_parameter": null, "slope_cm-1_per_GPa": null, "kinetic_energy_and_motion": "V 51%, Te 49%"}, {"frequency_cm-1": 82, "symmetry": "Ag", "allowed_in": "Raman", "gruneisen_parameter": null, "slope_cm-1_per_GPa": null, "kinetic_energy_and_motion": "Te 88%"}, {"frequency_cm-1": 94, "symmetry": "Bu", "allowed_in": "infrared", "gruneisen_parameter": null, "slope_cm-1_per_GPa": null, "kinetic_energy_and_motion": "Te 92%"}, {"frequency_cm-1": 99, "symmetry": "Au", "allowed_in": "infrared", "gruneisen_parameter": null, "slope_cm-1_per_GPa": null, "kinetic_energy_and_motion": "Te 87%"}, {"frequency_cm-1": 110, "symmetry": "Ag", "allowed_in": "Raman", "gruneisen_parameter": null, "slope_cm-1_per_GPa": null, "kinetic_energy_and_motion": "Te 69%, V 31%"}, {"frequency_cm-1": 116, "symmetry": "Bg", "allowed_in": "Raman", "gruneisen_parameter": null, "slope_cm-1_per_GPa": null, "kinetic_energy_and_motion": "Te 100%"}, {"frequency_cm-1": 126, "symmetry": "Ag", "allowed_in": "Raman", "gruneisen_parameter": null, "slope_cm-1_per_GPa": null, "kinetic_energy_and_motion": "Te 94%"}, {"frequency_cm-1": 128, "symmetry": "Bu", "allowed_in": "infrared", "gruneisen_parameter": null, "slope_cm-1_per_GPa": null, "kinetic_energy_and_motion": "Te 87%"}, {"frequency_cm-1": 133, "symmetry": "Ag", "allowed_in": "Raman", "gruneisen_parameter": null, "slope_cm-1_per_GPa": null, "kinetic_energy_and_motion": "Te 87%"}, {"frequency_cm-1": 162, "symmetry": "Bg", "allowed_in": "Raman", "gruneisen_parameter": null, "slope_cm-1_per_GPa": null, "kinetic_energy_and_motion": "Te 51%, V 49%; stretches V–Te"}, {"frequency_cm-1": 169, "symmetry": "Ag", "allowed_in": "Raman", "gruneisen_parameter": null, "slope_cm-1_per_GPa": null, "kinetic_energy_and_motion": "V 55%, Te 45%; stretches V–Te"}, {"frequency_cm-1": 171, "symmetry": "Bu", "allowed_in": "infrared", "gruneisen_parameter": null, "slope_cm-1_per_GPa": null, "kinetic_energy_and_motion": "V 89%; stretches V–Te"}, {"frequency_cm-1": 173, "symmetry": "Au", "allowed_in": "infrared", "gruneisen_parameter": null, "slope_cm-1_per_GPa": null, "kinetic_energy_and_motion": "V 87%; stretches V–Te"}, {"frequency_cm-1": 192, "symmetry": "Bu", "allowed_in": "infrared", "gruneisen_parameter": null, "slope_cm-1_per_GPa": null, "kinetic_energy_and_motion": "V 78%, Te 22%; stretches V–Te"}, {"frequency_cm-1": 204, "symmetry": "Au", "allowed_in": "infrared", "gruneisen_parameter": null, "slope_cm-1_per_GPa": null, "kinetic_energy_and_motion": "V 78%, Te 22%; stretches V–Te"}, {"frequency_cm-1": 206, "symmetry": "Ag", "allowed_in": "Raman", "gruneisen_parameter": null, "slope_cm-1_per_GPa": null, "kinetic_energy_and_motion": "V 83%, Te 17%; stretches V–Te"}, {"frequency_cm-1": 217, "symmetry": "Bu", "allowed_in": "infrared", "gruneisen_parameter": null, "slope_cm-1_per_GPa": null, "kinetic_energy_and_motion": "V 79%, Te 21%; stretches V–Te"}, {"frequency_cm-1": 229, "symmetry": "Bu", "allowed_in": "infrared", "gruneisen_parameter": null, "slope_cm-1_per_GPa": null, "kinetic_energy_and_motion": "V 86%; stretches V–Te"}], "bulk_modulus_GPa": 56, "percent_change_of_axes_for_1_percent_of_volume": {"a": 0.38, "b": 0.29, "c": 0.4}}, "structure": {"cell": {"a": 14.035, "b": 3.998, "c": 6.931, "beta": 118.02}, "sites": [["V", "2a", 0, 0, 0], ["V", "4i", 0.2571, 0, 0.2873], ["Te", "4i", 0.1134, 0, 0.4518], ["Te", "4i", 0.3647, 0, 0.0253]], "relaxed_in": "r²SCAN", "starting_structure": "a measured one from the Crystallography Open Database"}, "ground_state": {"method": "r²SCAN", "program": "dft", "energy_above_hull_meV_per_atom": 0, "magnetic_order": "ferromagnetic", "kind_of_order_is_decided_in_this_method": false}, "notes_on_the_results": {"notes": ["In frozen waves, with the same functional and other k-points, the mode nearest to the one at 46i cm⁻¹ lies at 24i, so that frequency is doubtful.", "If it's really a metal, free electrons largely hide the infrared lines.", "An imaginary frequency means that in r²SCAN the crystal would distort along that vibration. Moving the atoms along the vibration at 46i cm⁻¹ would lower the space group to P-1.", "No shift counts as a value, since the structure is unstable as calculated.", "Its harmonic spectrum, by frozen waves, has a mode of 39i cm⁻¹ at q = (0, 0, 1/2), so the crystal may distort at 0 K, and all of this is for the undistorted structure. r²SCAN can invent an imaginary mode in a magnetic metal: in our test it gave a stable ferromagnet (hcp Co) a large one, in two programs.", "The remaining notes are on the crystal's structure and ground state.", "Its volume ends 10% larger and its cell's b ends 8% longer than in the measured structure from which it began, which is beyond the usual error.", "Learned potentials relaxed some other structures of this formula and put them higher, and DFT didn't calculate them, so one may still be lower.", "The magnetic order is undecided, since the lowest states are too close to rank with confidence."]}, "run_times": {"this_property": ["r²SCAN relaxation in a fixed cell, 9 runs (7 atoms, 512 k-points, spin-polarised): from 39 s (2 steps) to 1.7 min (5 steps) on 16 vCPUs (AMD EPYC), summing to 7.4 min.", "r²SCAN finite-difference Γ-point phonons with their ground state, 3 runs (7 atoms, 512 k-points, spin-polarised): 10 to 13 min each on 16 vCPUs (AMD EPYC), summing to 34 min.", "Together these used 11 vCPU-hours."]}}